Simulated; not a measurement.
{"formula": "PbVF6", "space_group": "P-1", "property": "magnetic ground state among collinear orders", "method": {"name": "r²SCAN+U (U = 1 eV on V)", "program": "dft", "known_error": "On oxides and halides with a U in our tests, it told rightly whether a magnet has a net moment or is an antiferromagnet in 158 of 184, missed measured ordered moments by 0.3 μB on average, and gave an order to 10 of 11 that really have none. Its competing phases and elements may have used any of our builds. Put on one zero, their energies agreed within 0.13 meV per atom in nine of ten, but about one magnetic run in fifty ended in another state."}, "notes": ["The moments are spins alone, and a site's is that within a sphere whose radius is about 0.4 of its atom's shortest bond.", "The values with spin–orbit coupling rest on a further run, with no atom moved and the spins started along c. All the others leave it out.", "In our tests on five chlorides and bromides, the gap in r²SCAN with a U was up to 1.5 eV too narrow. We have tested no fluoride, whose gap may be several eV too narrow.", "A U can give moments to a compound with one d electron that really has none, as it does the metal SrVO₃, and VO₂, whose ions really pair.", "With a U, an order of the d orbitals can distort a crystal far more than it really does."], "caution": "Some of these results are doubtful; see the notes after them.", "values": {"magnetic_order": "ferromagnetic", "kind_of_order_is_decided_in_this_method": false, "net_moment_μB_per_formula_unit": 1.0, "magnetisation_T": 0.097, "site_moments_μB": {"V": 0.78}, "with_spin_orbit": {"sizes_of_spin_moments_μB": {"V": 0.78}, "net_spin_moment_μB_per_formula_unit": 1.0}, "without_it_on_the_same_k_points": {"sizes_of_spin_moments_μB": {"V": 0.78}, "net_spin_moment_μB_per_formula_unit": 1.0}, "list_of_orders": [{"order": "parallel spins", "energy_meV_per_magnetic_atom": 0}, {"order": "spins opposed in all of the V–V pairs at 4.86 Å, none at 5.49 Å and all at 5.56 Å", "energy_meV_per_magnetic_atom": 0.0}, {"order": "spins opposed in all of the V–V pairs at 4.86 Å, none at 5.49 Å and none at 5.56 Å", "energy_meV_per_magnetic_atom": 0.1}, {"order": "spins opposed in none of the V–V pairs at 4.86 Å, none at 5.49 Å and all at 5.56 Å", "energy_meV_per_magnetic_atom": 0.2}]}, "structure": {"cell": {"a": 4.86, "b": 5.485, "c": 5.556, "alpha": 94.6, "beta": 109.86, "gamma": 116.07}, "sites": [["Pb", "1a", 0, 0, 0], ["V", "1g", 0, 0.5, 0.5], ["F", "2i", 0.1331, 0.2832, 0.6901], ["F", "2i", 0.2025, 0.4756, 0.281], ["F", "2i", 0.3886, 0.8312, 0.7394]], "relaxed_in": "r²SCAN+U (U = 1 eV on V)", "starting_structure": "a calculated one, made by putting other elements into a structure from the Materials Project or the Crystallography Open Database and relaxing it with the learned potential PET-OMat"}, "ground_state": {"method": "r²SCAN+U", "program": "dft", "energy_above_hull_meV_per_atom": 2}, "notes_on_the_results": {"notes": ["By their coarse meshes of k-points, the list's energies can be several meV off.", "The lowest orders that were compared lie within 1 meV per magnetic atom of each other, so in this method the crystal would order only below about 10 K, if at all, unless other pairs of spins couple more strongly.", "The crystal's relaxation moved far from the starting structure.", "The crystal's relaxation began in space group R-3 with 8 atoms in the primitive cell, and didn't keep that symmetry.", "The magnetic order is undecided, since the lowest states are too close to rank with confidence. One of them has opposed spins and no net moment, and the values are for another.", "This is the lowest state found from 13 collinear starts. The list's distances and energies, per V, are from rougher runs with fewer k-points, on the structure relaxed from parallel spins. With the full k-points, and relaxed only where that promised a gain, the best other state lies within 0.1 meV per V of it. The gap depends on the order: in r²SCAN+U and on the same k-points, another state, with opposed spins and no net moment, has a gap that is 0.22 eV wider. The list leaves out further states, from +0.2 up.", "The electrons with a U may settle in several states, and this is the lowest that a search found in this cell. The orbitals with a U have less symmetry than the starting structure, and the atoms were free to follow. A run that starts from free atoms' orbitals, with high parallel spins, ends instead in a metal. That lies 40 meV per atom above the lowest state that a search of the orbitals finds, with both on a starting guess that a learned potential had relaxed and DFT hadn't."]}}